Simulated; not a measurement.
{"formula": "Sc4Ru2GaSn", "space_group": "R-3m", "property": "Mössbauer parameters", "of": {"nucleus": "99Ru"}, "method": {"name": "r²SCAN", "program": "dft", "known_error": "In our tests its isomer shifts missed 11 measured ones by 0.06 mm/s on average, of a range of 1.9."}, "notes": ["The parameters are for atoms at rest. Velocities are for the γ ray of 89.4 keV. The coupling is eQVzz, for the excited level's tabulated quadrupole moment Q of +231 mb (Stone, IAEA, INDC(NDS)-0833, 2021).", "The isomer shift is against Ru metal, from the density at the nucleus by a straight line that is fitted to the measured shifts of 11 sites. Four of those are complex ions, which we calculated in salts of our own choice. We haven't compared this nucleus's calculated couplings with measured ones.", "Spin–orbit coupling is left out, which can move the gradients at and beside Sn. In our tests it moved some heavy elements' by next to nothing, and Bi's in Bi₂Se₃ by over half."], "values": {"sites": {"Ru": {"isomer_shift_mm_per_s": -0.08, "quadrupole_coupling_mm_per_s": -0.02, "Vzz_1e21_V_per_m2": -0.28, "asymmetry": 0, "Vzz_axis": "along c (towards a neighbouring Sc)"}}}, "structure": {"cell": {"a": 4.68, "c": 23.021}, "sites": [["Sc", "6c", 0, 0, 0.121], ["Sc", "6c", 0, 0, 0.3717], ["Ru", "6c", 0, 0, 0.2499], ["Ga", "3a", 0, 0, 0], ["Sn", "3b", 0, 0, 0.5]], "relaxed_in": "r²SCAN", "starting_structure": "a calculated one from the Alexandria database"}, "ground_state": {"method": "r²SCAN", "program": "dft", "energy_above_hull_meV_per_atom": 93, "magnetic_order": "none"}, "notes_on_the_results": {"notes": ["By Löwdin's projections, Ru's d orbitals hold 7.51 electrons, and dxy + dx²−y² − (dxz + dyz)/2 − dz² is +0.01, with z along the axis of Vzz. These counts move charge from anions to cations, so they compare only between sites with like neighbours, and to about 0.03 electron. A positive imbalance makes Vzz more positive, but uneven p orbitals, which aren't counted, often outweigh it."]}, "run_times": {"this_property": ["r²SCAN single point with electric field gradients (8 atoms, 2,916 k-points): 12 s on 16 vCPUs (AMD EPYC).", "r²SCAN single point with electric field gradients (8 atoms, 1,372 k-points): 22 s on 4 vCPUs (AMD EPYC).", "r²SCAN single point (8 atoms, 784 k-points): 23 s on 4 vCPUs (AMD EPYC).", "Together these used 6.2 vCPU-minutes."]}}